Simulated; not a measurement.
{"material": "rutile TiO₂ with 2 Bi for Ti and 1 O vacancy in 16 formula units, in the lowest arrangement found, stress-free", "wanted": "its energy against competing phases", "series": ["rutile TiO₂ with 2 M for Ti and 1 O vacancy in 16 formula units, in the lowest arrangement found, stress-free: M changes", "rutile TiO₂ with n times 2 Bi for Ti and 1 O vacancy, in the lowest arrangement found, stress-free: the share changes"], "method": "Plane-wave PAW DFT in VASP 6.6.1 (a patched build, r10), at 0 K and without spin, in a neutral periodic cell, Ti₁₄Bi₂O₃₁. It has a cutoff of 600 eV, mostly the GW potentials, a correction for Pulay stress, and 8 k-points, moved a quarter of a step off Γ. The learned potential PET-MAD relaxed all 44 distinct arrangements of the added and missing atoms. It then searched for distortions from 218 shaken starts, and PBEsol relaxed its lowest 5 minima and went on from the lowest. The arrangements had two searches, of which the second and longer favoured symmetric ones, and replaced the first only if PBEsol put it 3 meV per formula unit lower. Each functional relaxed the atoms and the lattice itself, and went on downhill wherever a vibration at Γ was unstable, alone or with a strain, whose stiffness was taken from the learned potential. So only distortions with this cell's period were tried. Each other phase has its own search and relaxations, in a cell and on a k-mesh of its own. The α-PbO₂-type and brookite cells had no test of their vibrations in DFT. HSE06's energies are for the r²SCAN+rVV10 structures, as PBEsol's on a fine k-mesh plus the hybrid's change from it on a coarse one.", "definitions": "A formula unit is that of the undoped host, TiO₂, with its share of any added or missing atoms. Energies have no zero-point or thermal part, and no surfaces. A cell's framework is the bonds of the cations on Ti's sites, up to 1.3 times each one's mean length. The cell counts as its phase while it keeps most of the ideal framework's bonds, gains few others, and keeps roughly its shape, so it may be tilted, distorted, or rebuilt around a dopant. Coordinations are Hoppe's effective ones.", "known_errors": ["Against measurements, where the first method is judged by marks that were set beforehand.", "The enthalpy from undoped rutile to anatase, brookite and α-PbO₂-type TiO₂, in r²SCAN+rVV10, PBEsol, the LDA and HSE06: 3 changes are off by 169%, 287%, 240% and 305% of their mean size (mark 50%); the sign is right in 0, 0, 0 and 0 of 3 (mark 100%). That misses.", "Every method here puts undoped anatase, brookite and α-PbO₂-type TiO₂ below rutile, though all three are measured to lie above it.", "In four cases, finer k-meshes moved these energies by up to 1.5 meV per formula unit (6% of that difference), and HSE06's by up to 4 meV (1% of that one).", "A doped cell is one arrangement, and not an average over them. So the arrangement, and the cell's shape, can decide the sign of a change, and of a trend with the share.", "The learned potential slightly favours polar forms. Of the first 135 cells that were searched again from another seed, two ended lower, by 1 and 4 meV per formula unit. "], "doubts": ["Some of these results are doubtful; see the notes after them."], "the anatase phase's energy over the rutile one's, in meV per formula unit": {"r²SCAN+rVV10": -1.6, "PBEsol": -60.1, "LDA": -28.1, "HSE06": -96.4, "methods_agree_on_the_sign": "yes"}, "the α-PbO₂-type phase's energy over the rutile one's, in meV per formula unit": {"r²SCAN+rVV10": -83.7, "PBEsol": -72.7, "LDA": -80.6, "HSE06": -67.7, "methods_agree_on_the_sign": "yes"}, "the brookite phase's energy over the rutile one's, in meV per formula unit": {"r²SCAN+rVV10": -48.3, "PBEsol": -65.1, "LDA": -58.7, "HSE06": -76.3, "methods_agree_on_the_sign": "yes"}, "changes": {"from": "rutile TiO₂, stress-free", "the anatase phase's energy over the rutile one's, in meV per formula unit": {"r²SCAN+rVV10": 2.7, "PBEsol": 2.7, "LDA": 6.5, "HSE06": -5.1, "methods_agree_on_the_sign": "no"}, "the α-PbO₂-type phase's energy over the rutile one's, in meV per formula unit": {"r²SCAN+rVV10": -57.1, "PBEsol": -50.3, "LDA": -52.1, "HSE06": -61.5, "methods_agree_on_the_sign": "yes"}, "the brookite phase's energy over the rutile one's, in meV per formula unit": {"r²SCAN+rVV10": -32.6, "PBEsol": -23.8, "LDA": -27.3, "HSE06": -35.5, "methods_agree_on_the_sign": "yes"}}, "each_phase_in_r²SCAN+rVV10": {"rutile": {"space_group": "Cm", "a_b_c_A": [4.624, 4.624, 3.032], "volume_per_formula_unit_A3": 32.41, "mean_bond_A_and_coordination": {"Bi": [2.202, 4.9], "Ti": [1.95, 5.7]}, "framework's_bonds": {"ideal": 93, "lost": 0, "new": 0}, "largest_shift_from_an_ideal_site_A": 0.36, "HSE06_gap_eV": 3.03}, "anatase": {"space_group": "P-1", "a_b_c_A": [3.833, 3.747, 9.975], "volume_per_formula_unit_A3": 35.79, "mean_bond_A_and_coordination": {"Ti": [1.937, 5.6], "Bi": [2.226, 5.0]}, "framework's_bonds": {"ideal": 93, "lost": 0, "new": 1}, "largest_shift_from_an_ideal_site_A": 1.24, "HSE06_gap_eV": 3.06}, "α-PbO₂-type": {"space_group": "P1", "a_b_c_A": [4.619, 5.563, 4.939], "volume_per_formula_unit_A3": 31.73, "mean_bond_A_and_coordination": {"Ti": [1.935, 5.3], "Bi": [2.213, 4.8]}, "framework's_bonds": {"ideal": 93, "lost": 0, "new": 1}, "largest_shift_from_an_ideal_site_A": 0.35, "HSE06_gap_eV": 3.23}, "brookite": {"space_group": "P1", "a_b_c_A": [9.3, 5.5, 5.202], "volume_per_formula_unit_A3": 33.25, "mean_bond_A_and_coordination": {"Ti": [1.941, 5.6], "Bi": [2.206, 4.8]}, "framework's_bonds": {"ideal": 93, "lost": 0, "new": 0}, "largest_shift_from_an_ideal_site_A": 0.41, "HSE06_gap_eV": 3.45}}, "notes_on_the_results": {"doubts": ["The anatase cell is partly rebuilt, since its framework has 1 bond that the ideal phase lacks.", "The α-PbO₂-type cell is partly rebuilt, since its framework has 1 bond that the ideal phase lacks."]}, "run_times": ["a search with the learned potential PET-MAD, 4 runs (47 atoms): 367 to 613 s each on 16 vCPUs (AMD EPYC).", "a search with the learned potential PET-MAD, 4 runs (47 atoms): 439 to 875 s each on 32 vCPUs (AMD EPYC).", "PBEsol relaxation in VASP, 18 runs (47 atoms): 158 to 1,327 s each on 32 vCPUs (AMD EPYC, Intel Xeon).", "PBEsol forces on displaced atoms in VASP, 19 runs (47 atoms): 1,142 to 3,193 s each on 32 vCPUs (AMD EPYC, Intel Xeon).", "r²SCAN+rVV10 relaxation in VASP, 6 runs (47 atoms): 491 to 3,362 s each on 32 vCPUs (AMD EPYC, Intel Xeon).", "PBEsol permittivity and Born charges by perturbation theory in VASP, 3 runs (47 atoms): 2,576 to 5,654 s each on 32 vCPUs (AMD EPYC, Intel Xeon).", "r²SCAN+rVV10 forces on displaced atoms in VASP, 14 runs (47 atoms): 1,154 to 4,148 s each on 32 vCPUs (AMD EPYC, Intel Xeon).", "r²SCAN+rVV10 relaxation under constant forces in VASP, 8 runs (47 atoms): 1,389 to 4,265 s each on 32 vCPUs (AMD EPYC, Intel Xeon).", "r²SCAN+rVV10 levels on a fine mesh in VASP (47 atoms): 1,059 s on 32 vCPUs (AMD EPYC).", "PBEsol relaxation under constant forces in VASP, 5 runs (47 atoms): 819 to 1,323 s each on 32 vCPUs (AMD EPYC, Intel Xeon).", "PBEsol levels on a fine mesh in VASP, 5 runs (47 atoms): 587 to 1,149 s each on 32 vCPUs (AMD EPYC, Intel Xeon).", "LDA relaxation in VASP, 4 runs (47 atoms): 218 to 982 s each on 32 vCPUs (AMD EPYC).", "LDA forces on displaced atoms in VASP, 6 runs (47 atoms): 298 to 2,757 s each on 32 vCPUs (AMD EPYC, Intel Xeon).", "LDA permittivity and Born charges by perturbation theory in VASP (47 atoms): 4,216 s on 32 vCPUs (Intel Xeon).", "LDA relaxation under constant forces in VASP, 5 runs (47 atoms): 602 to 1,440 s each on 32 vCPUs (AMD EPYC).", "LDA levels on a fine mesh in VASP (47 atoms): 1,033 s on 32 vCPUs (AMD EPYC).", "HSE06 single point in VASP, 4 runs (47 atoms): 1,468 to 1,994 s each on 32 vCPUs (AMD EPYC, Intel Xeon).", "dielectric-dependent hybrid single point in VASP (47 atoms): 1,891 s on 32 vCPUs (AMD EPYC)."]}